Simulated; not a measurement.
{"formula": "Au3VSe4", "space_group": "P-43m", "property": "effective masses", "method": {"name": "r²SCAN+rVV10 without spin–orbit coupling or phonons, as the bare bands' conductivity masses, averaged over each edge's carriers at 300 K", "program": "The DFT code and BoltzTraP2 26.3.1"}, "notes": ["The distance to the next band is the least at one k-point, among the states within 0.1 eV of the edge.", "Coordinates of k are in the reciprocal axes of the conventional cell."], "caution": "Some of these results are doubtful; see the notes after them.", "values": {"electron_mass_mₑ": 2.6, "electron_density_of_states_mass_mₑ": 5.8, "effective_density_of_conduction_states_at_300_K_per_cm3": 3.5e+20, "conduction_bottom_at": "X", "distance_to_the_next_conduction_band_eV": 0.03, "hole_mass_mₑ": 0.54, "hole_density_of_states_mass_mₑ": 1.2, "effective_density_of_valence_states_at_300_K_per_cm3": 3.2e+19, "valence_top_at": "R", "distance_to_the_next_valence_band_eV": 0.0}, "structure": {"cell": {"a": 5.952}, "sites": [["Au", "3c", 0, 0.5, 0.5], ["V", "1b", 0.5, 0.5, 0.5], ["Se", "4e", 0.2642, 0.2642, 0.2642]], "relaxed_in": "r²SCAN+rVV10", "starting_structure": "a calculated one from the Alexandria database"}, "ground_state": {"method": "r²SCAN+rVV10", "program": "dft", "energy_above_hull_meV_per_atom": 159, "magnetic_order": "none"}, "notes_on_the_results": {"notes": ["Three bands meet at the valence top, to within 5 meV.", "HSE06 puts the conduction bottom near k = (0.2, 0, 0), so the electrons' masses may differ from these.", "The gap of these bands, 0.72 eV, is well under HSE06's with spin–orbit coupling, 1.40, so their edges may be other states than the real ones, or have other shapes.", "The remaining notes are on the crystal's structure and ground state.", "At its size, the gap in r²SCAN+rVV10 is typically 20 to 40% too narrow, by our tests, and can be under half the real one."], "on_the_method": {"known_error": "These bands' gap is far from HSE06's, which our tests don't cover, and a light band's mass can then be off by a factor of two or more."}}, "run_times": {"this_property": ["r²SCAN+rVV10 single point with band energies, 2 runs (8 atoms, 108 k-points): 14 s (bands at 19 k-points) and 16 s (bands at 40 k-points) on 4 vCPUs (AMD EPYC).", "r²SCAN+rVV10 single point with band energies, 4 runs (8 atoms, 108 k-points): from 10 s (bands at 203 k-points) to 26 s (bands at 320 k-points) on 16 vCPUs (AMD EPYC), summing to 66 s.", "BoltzTraP2, band interpolation and Boltzmann transport (8 atoms, 6 bands, 328 irreducible k-points): 10 s on 4 vCPUs (AMD EPYC).", "Together these used 20 vCPU-minutes."]}}